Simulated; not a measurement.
{"formula": "Mg4RhIrIn2", "space_group": "P-6m2", "property": "Bader charges", "method": {"name": "r²SCAN, with Bader's analysis of the density", "program": "our DFT code", "known_error": "In our tests on over 100 crystals, our DFT code's and VASP's mean charges of an element differed by 0.01 e in the median, and by about 0.3 e at most, in perchlorates, where our DFT code's match a calculation with all the electrons."}, "notes": ["Sites are numbered by element in the order of the structure's list, and are given only where an element's atoms differ by 0.05 e or more.", "A Bader charge is not an oxidation state: in a salt it's usually smaller, and in an alloy it also counts how the atoms share the space.", "Our own script averages the atoms' charges, and gives any maximum of the density on a bond between two like atoms of a non-metal or metalloid to those atoms.", "Electrons between the atoms, as in an electride, count as an atom's unless the density has a maximum there.", "The values leave out spin–orbit coupling."], "values": {"mean_charges_e": {"Mg": 1.51, "Rh": -2.64, "Ir": -3.13, "In": -0.14}, "charges_of_unlike_sites_e": {"In1": -0.28, "In2": 0.01}, "mean_basin_volumes_Å3": {"Mg": 6.9, "Rh": 36.2, "Ir": 39.8, "In": 25.1}}, "structure": {"cell": {"a": 4.625, "c": 8.297}, "sites": [["Mg", "2g", 0, 0, 0.329], ["Mg", "2h", "1/3", "2/3", 0.1736], ["Rh", "1a", 0, 0, 0], ["Ir", "1d", "1/3", "2/3", 0.5], ["In", "1e", "2/3", "1/3", 0], ["In", "1f", "2/3", "1/3", 0.5]], "relaxed_in": "r²SCAN", "starting_structure": "a calculated one from the Open Quantum Materials Database"}, "ground_state": {"method": "r²SCAN", "program": "our DFT code", "energy_above_hull_meV_per_atom": 13, "magnetic_order": "none"}, "run_times": {"this_property": ["Our DFT code, r²SCAN single point with Bader charges (8 atoms, 726 k-points): 24 s on 4 vCPUs (AMD EPYC)."]}}